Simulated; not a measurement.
{"formula": "Ca2AgSb", "space_group": "Fm-3m", "property": "relaxed structure and formation energy", "method": {"name": "r²SCAN+rVV10", "program": "dft", "known_error": "On compounds with a large volume per atom in our tests, it missed measured formation enthalpies by 0.06 eV per atom and volumes by 1.7% on average. Its competing phases and elements may have used one too. Put on one zero, their energies agreed within 0.13 meV per atom in nine of ten, but about one magnetic run in fifty ended in another state."}, "notes": ["A learned potential took the relaxation's first steps, and DFT finished it. No distortion of lower symmetry was looked for, except any that an order of spins or orbitals brings, so the crystal may be unstable against one.", "The values with spin–orbit coupling rest on a further run, with no atom moved. All the others leave it out.", "The hull is built from a list of measured and predicted phases of these elements, in the same method. Most of those were relaxed by a learned potential and then loosely by DFT, which in a few left the potential's cell as it was.", "In our tests the cohesive energies of 22 transition metals missed by 0.4 eV per atom on average, and a compound carries its elements' errors in proportion.", "The formation energy is relative to fcc Ca, fcc Ag and rhombohedral Sb.", "Our list of phases has no other structure of this formula, so none was compared."], "caution": "Some of these results are doubtful; see the notes after them.", "values": {"formation_energy_eV_per_atom": -0.763, "energy_above_hull_meV_per_atom": 106, "cohesive_energy_eV_per_atom": 3.36, "band_gap_eV": 0.0, "states_at_fermi_level_per_eV_per_atom": 0.04, "unenhanced_sommerfeld_coefficient_mJ_per_K2_per_mol_of_atoms": 0.1, "density_g_per_cm3": 4.92, "volume_Å3_per_atom": 26.12, "magnetic_order": "none", "formation_energy_with_spin_orbit_eV_per_atom": -0.762, "band_gap_with_spin_orbit_eV": 0.0, "states_at_fermi_level_with_spin_orbit_per_eV_per_atom": 0.04, "dimensions_of_bonding": 3, "is_polar": false, "nearest_neighbours_Å": {"Ca–Ag": 3.24, "Ca–Sb": 3.24}, "neighbours": {"Ca": "4 Ag at 3.24 Å, 4 Sb at 3.24 Å and 6 Ca at 3.74 Å", "Ag": "8 Ca at 3.24 Å and 6 Sb at 3.74 Å", "Sb": "8 Ca at 3.24 Å and 6 Ag at 3.74 Å"}, "lowest_mixture_of_other_formulas": [{"formula": "Ca5Sb3", "space_group": "Pnma", "share_of_atoms": 0.667, "formation_energy_eV_per_atom": -1.196, "structure_is_from": "the Materials Project"}, {"formula": "Ca2Ag7", "space_group": "Cmcm", "share_of_atoms": 0.25, "formation_energy_eV_per_atom": -0.203, "structure_is_from": "the Materials Project"}, {"formula": "CaAg2", "space_group": "Imma", "share_of_atoms": 0.083, "formation_energy_eV_per_atom": -0.254, "structure_is_from": "the Materials Project"}], "energy_above_that_mixture_meV_per_atom": 106}, "structure": {"cell": {"a": 7.476}, "sites": [["Ca", "8c", 0.25, 0.25, 0.25], ["Ag", "4a", 0, 0, 0], ["Sb", "4b", 0.5, 0.5, 0.5]], "relaxed_in": "r²SCAN+rVV10", "before_relaxation": {"source": "a calculated one from the Alexandria database", "space_group": "Fm-3m", "cell": {"a": 7.576}, "sites": [["Ca", "8c", 0.25, 0.25, 0.25], ["Ag", "4a", 0, 0, 0], ["Sb", "4b", 0.5, 0.5, 0.5]]}}, "notes_on_the_results": {"notes": ["The states at the Fermi level are averaged over about 0.1 eV. Its bands overlap so little that this average may be what gives it most of them, so they and the Sommerfeld coefficient are only rough.", "The relaxed crystal is itself among the listed phases, one built by analogy with a form of Ca₂AuSb.", "No moments survive from a start with parallel spins.", "Any gap is under 0.05 eV, as the valence and conduction bands touch or nearly do.", "With spin–orbit coupling any gap is at most 0.05 eV.", "Its bands, in r²SCAN+rVV10, touch or overlap only slightly, and that functional can close a real gap."]}, "run_times": {"relaxation_and_ground_state": ["The learned potential PET-MAD, first guess at the structure, which DFT may not use (4 atoms): 13 s on 4 vCPUs (AMD EPYC).", "r²SCAN+rVV10 single point, 3 runs (4 atoms): from 6 s (7×7×7 k-mesh, light settings) to 9 s (7×7×7 k-mesh, spin-polarised, light settings) on 4 vCPUs (AMD EPYC), summing to 22 s.", "r²SCAN+rVV10 relaxation, 2 runs (4 atoms, 4 steps): 11 s (6×6×6 k-mesh) and 11 s (7×7×7 k-mesh) on 4 vCPUs (AMD EPYC).", "r²SCAN+rVV10 relaxation (4 atoms, 13×13×13 k-mesh, 4 steps): 9 s on 16 vCPUs (AMD EPYC).", "r²SCAN+rVV10 single point with band energies, 4 runs (4 atoms, 432 k-points): from 7 s (bands at 29 k-points) to 12 s (bands at 235 k-points) on 4 vCPUs (AMD EPYC), summing to 42 s.", "r²SCAN+rVV10 single point with density of states (4 atoms, 11×11×11 k-mesh): 12 s on 4 vCPUs (AMD EPYC).", "r²SCAN+rVV10+SOC single point with density of states (4 atoms, 11×11×11 k-mesh): 16 s on 16 vCPUs (AMD EPYC).", "r²SCAN+rVV10+SOC single point with band energies (4 atoms, 11×11×11 k-mesh, bands at 10 k-points): 12 s on 16 vCPUs (AMD EPYC).", "Together these used 17 vCPU-minutes."]}}